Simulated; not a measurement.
{"formula": "Sr2Ni", "space_group": "Pnma", "property": "orbital make-up of the electronic states", "method": {"name": "r²SCAN+rVV10, with Löwdin's projections of the states", "program": "our DFT code", "known_error": "In our tests on 61 crystals, our DFT code and VASP agreed within 0.05 eV on a centre and 1 point on a share nine times in ten, but another choice of orbitals often changes a share by 10 to 60% of itself, and typically moves a centre by 0.1 eV, or by 0.3 for an early metal's d and 0.7 for a metal's p."}, "notes": ["Our DFT code projects the states on free atoms' orbitals, made orthogonal by Löwdin's method, and our own script averages over energy, so counts and shares are approximate.", "A shell's centre is the mean energy of the middle 80% of its filled states, over all its element's atoms, and its marks are the means around their 10% and 90% points. Its count includes its share of the bonds, so a formally empty shell has one too.", "Energies are from the Fermi level, and states are counted down to −12 eV. A shell may have gaps between its marks, so its centre is a mean and needn't be a level. Weight in a distant band can pull a mark far out, and the centre too.", "Densities of states are of both spins, and are converged to about 5%, except beside narrow peaks and in dips. Those at the Fermi level are averaged over about 0.1 eV, so beside a steep edge they take in its tail.", "The rest of the states lies in shells that aren't named, such as most elements' outer s, or in no orbital, as between the atoms. Most metals' empty p shells aren't projected on, so their neighbours' counts and shares take in part of that weight.", "The empty d shell of Sr is projected on for the shares, and not for the counts.", "The d shell of Sr is wide enough to take in part of the neighbours' states, so its weight at the Fermi level can be too high."], "caution": "The crystal's structure or ground state is in some doubt; see the notes after the results.", "values": {"filled_shells": {"Ni 3d": {"electrons_per_atom": 9.1, "centre_eV": -1.65, "lower_mark_eV": -2.6, "upper_mark_eV": -0.7}}, "states_at_the_fermi_level_per_eV_per_atom": 0.6, "mean_states_per_eV_per_atom_in_ranges_from_the_fermi_level": {"−1.5 to 0 eV": 1.34, "−0.3 to 0 eV": 0.69, "0 to 0.3 eV": 0.78, "0 to 1.5 eV": 1.05}, "shares_at_the_fermi_level_percent": {"Sr 4d": 55, "Ni 3d": 20, "the rest": 25}, "states_at_the_fermi_level_per_eV_per_atom_of_its_element": {"Sr 4d": 0.49, "Ni 3d": 0.36}}, "structure": {"cell": {"a": 6.741, "b": 4.17, "c": 15.502}, "sites": [["Sr", "4c", 0.1449, 0.25, 0.1592], ["Sr", "4c", 0.3371, 0.25, 0.9115], ["Ni", "4c", 0.4327, 0.25, 0.509]], "relaxed_in": "r²SCAN+rVV10", "starting_structure": "a calculated one from the Alexandria database"}, "ground_state": {"method": "r²SCAN+rVV10", "program": "our DFT code", "energy_above_hull_meV_per_atom": 34, "magnetic_order": "antiferromagnetic", "kind_of_order_is_decided_in_this_method": false}, "notes_on_the_results": {"notes": ["Within 1.5 eV of the Fermi level the density of states, per eV and atom and averaged over about 0.1 eV, is highest (2.28) at the lower end of that range. Within 1.5 eV of the Fermi level it is lowest (0.57) at +0.05 eV.", "The remaining notes are on the crystal's structure and ground state.", "The magnetic order is undecided, since the lowest states are too close to rank with confidence. DFT often gives a metal weak moments that the real one lacks, so this one's may not be real."]}, "run_times": {"this_property": ["Our DFT code, r²SCAN+rVV10 single point with density of states, 2 runs (24 atoms, 81 k-points, 400-point k-mesh for the density of states, spin-polarised): 13 to 34 min each on 16 vCPUs.", "Of these, the runs added for the analysis of the shells (methods run: r²SCAN+rVV10) used 3.6 vCPU-hours.", "Of these, the runs added for the analysis of the Fermi level (methods run: r²SCAN+rVV10) used 9.1 vCPU-hours.", "A calculation may also rest on runs that weren't added for it."]}}